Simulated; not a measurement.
{"material": "HfO2 with Ca on 3.12% of the cation sites and compensating vacancies on 1.56% of the O sites, as a (001) film at +2% biaxial strain", "series": ["Fluorite oxides with 1 Ca on cation sites and 1 anion vacancy, in a cell of 32 formula units, as a (001) film at +2% strain: the host changes", "HfO2 with 1 X on cation sites and 1 anion vacancy, in a cell of 32 formula units, as a (001) film at +2% strain: the element X changes", "HfO2 with 1 Ca on cation sites and 1 anion vacancy, in a cell of 32 formula units, as a (001) film: the strain changes", "HfO2 with n Ca on cation sites and n anion vacancies, in a cell of 32 formula units, as a (001) film at +2% strain: the number n changes"], "method": "Plane-wave PAW DFT in our DFT code, with static nuclei, in a neutral periodic cell of 32 formula units, Hf31CaO63. Structures were searched with the learned potential PET-MAD, which also proposed the steps, and relaxed on r²SCAN+rVV10's forces at the k-point (¼, ¼, ¼). Values in r²SCAN, PBEsol and LDA are each relaxed again in that functional, on its own lattice, and HSE06's are single points on the r²SCAN+rVV10 structures. Energies, gaps and charges are taken on four k-points that include Γ, after a search for lower electronic states, which also tries spin in the main method, and in the others if the gap is narrow. A gap is between the last filled and the first empty level there, a defect's included. The smooth cutoff is centred at 570 eV, or 510 eV in HSE06. The film is a bulk cell with no surfaces, whose plane is held at this strain from the same composition's stress-free polar phase (positive is tensile). It can stretch and shear out of that plane. The polar phase's long axis is a, its polar and spacer layers alternate along b, and its polar axis is c. Space groups are those of the pure oxides. The starting state was tested for a plateau by relaxing its atoms further, towards 0.001 eV/Å, and then its cell if they moved, and any fall of over 0.5 meV per formula unit was kept. The reversed states and any minimum on a route weren't tested so. The cations are in one fixed quasi-random arrangement. Coordinations are Hoppe's effective ones, with their weighted bond lengths. The dopants' and vacancies' sites aren't searched again in the reversed state, so it can differ in energy. Uniform reversal is a climbing elastic band on which the rows of anions along c are held in step, as is the ions' net shift along a and b. The atoms are otherwise free. A barrier is its top over the starting state. That top wasn't tested for a second unstable direction, so a lower way may lie beside it. The polarisation is half the charge that a reversal moves along c, by Berry phases. Those phases, and the images' and the reversed state's energies, are at (¼, ¼, ¼). The steepest slope is the field along c at which the band's own path would run downhill throughout. Nothing is relaxed in a field, so it only estimates the intrinsic coercive field. Real films switch by nuclei and moving walls, at lower fields. The free path holds no atoms, and its barrier depends on the cell's size. It was searched with PET-MAD, on which its way between the saddles rests. The other methods have only the saddle that is highest in the main one.", "known_errors": ["The checks against measurements give mean differences, for r²SCAN+rVV10 unless another method is named. Our marks were set beforehand. A value's is in brackets, and changes between compositions or stresses have to be within 50% of their size, with 80% going the right way.", "The polarisation by the tetragonal route, against spontaneous ones inferred from Y-doped HfO2 films: 12% off on 3 values (mark 20%). This met our marks.", "That polarisation, against √3 times the remanent one of (111) HfO2 films with Ce, Y or Zr: 2.1 times as large on 5 values (mark 20%); the changes are 46% off; 2 of 2 go the right way. This missed our marks. A remanent value counts only the part of a film that is polar and switches.", "The steepest slope of a uniform reversal's energy against its polarisation, on the route where it's least, against the coercive fields along c of (111) HfO2 films with Ce, Y or Zr: 7.7 times as large on 5 values (mark 50%). This missed our marks. Films switch by nuclei and moving walls.", "Barriers have no measured values. Other dopants weren't checked, nor the effects of vacancies or strain.", "VASP's r²SCAN+rVV10 differs by 4% on 22 barriers (of 74 meV per formula unit on average).", "In undoped crystals, on 24 barriers (of 106 meV per formula unit on average), the differences from the RPA are 5% for r²SCAN+rVV10, 7% for r²SCAN, 5% for PBEsol, 9% for LDA and 12% for HSE06.", "The free path is searched twice, the second time harder, and the lower sound one is kept. ", "Our DFT code warns that the Berry phases' mesh is coarse, but 2×2×4 k-points changed 15 polarisations by 0.3% at most.", "Another quasi-random arrangement of the dopants changed 48 uniform barriers by 11% on average, and 37 meV per formula unit at most."], "doubts": ["Some of these results are doubtful; see the notes after them."], "starting_state": {"r²SCAN+rVV10": {"a_b_c_A": [5.34, 5.122, 5.006], "volume_per_cation_site_A3": 34.23, "by_element": {"Ca": {"coordination": 5.9, "bond_A": 2.317, "bader_charge_e": 1.58}, "Hf": {"coordination": 6.6, "bond_A": 2.14, "bader_charge_e": 2.73}, "O": {"coordination": 3.3, "bond_A": 2.142, "bader_charge_e": -1.37}}, "mean_anion_shifts_from_fluorite_A": {"tetragonal_along_a": 0.366, "polar_along_c": 0.255, "antipolar_along_c": 0.264}, "mean_stress_in_the_plane_GPa": 8.4}, "gap_eV": {"r²SCAN+rVV10": 4.0, "HSE06": 5.17}}, "uniform_reversal": {"by the tetragonal structure": {"motion": "The threefold oxygens go back through their fluorite sites, and the same layers end polar.", "barrier_meV_per_formula_unit": {"r²SCAN+rVV10": 62.6, "HSE06": 57.9}, "polarisation_uC_per_cm2": {"r²SCAN+rVV10": 42.5, "r²SCAN": 40.0, "PBEsol": 43.2, "LDA": 46.7}, "reversed_state's_energy_meV_per_formula_unit": {"r²SCAN+rVV10": 12.9, "r²SCAN": 12.1, "PBEsol": 11.3, "LDA": 12.2}, "no_field": "In r²SCAN+rVV10, r²SCAN, PBEsol and LDA the band takes another way, or is too irregular for one.", "r²SCAN+rVV10": {"tetragonal_minimum": "none, so the band may pass by other structures", "note": "A structure on the way lies below both polar states, so they're only metastable against it.", "anions'_mean_travel_against_the_cations_A": 0.495, "effective_charge_of_an_anion_over_that_travel_e": -1.86, "images": {"charge_switched_uC_per_cm2": [0.0, 4.4, 9.1, 13.6, 20.6, 27.9, 35.4, 42.0, 38.4, 36.7, 36.0, 37.2, 40.1, 41.4, 41.5, 40.9, 40.1, 39.6, 40.7, 43.1, 48.4, 54.4, 61.5, 68.3, 74.8, 80.6, 85.1], "energy_meV_per_formula_unit": [0.0, 9.7, 23.0, 24.6, 27.3, 27.4, 6.8, -5.6, 21.3, 48.2, 60.2, 62.5, 59.2, 53.0, 39.8, 17.9, -13.9, -46.1, -60.9, -38.2, -7.6, 14.7, 28.3, 33.9, 30.6, 20.6, 12.9], "largest_force_left_eV_per_A": 0.08}}, "top": {"r²SCAN+rVV10": {"a_b_c_A": [5.34, 5.122, 5.033], "angles_deg": [90.5, 93.6, 90.0], "volume_per_cation_site_A3": 34.34, "by_element": {"Ca": {"coordination": 6.1, "bond_A": 2.322, "bader_charge_e": 1.59}, "Hf": {"coordination": 6.0, "bond_A": 2.116, "bader_charge_e": 2.73}, "O": {"coordination": 3.1, "bond_A": 2.123, "bader_charge_e": -1.37}}, "mean_anion_shifts_from_fluorite_A": {"tetragonal_along_a": 0.333, "polar_along_c": 0.036, "antipolar_along_c": 0.068}, "mean_stress_in_the_plane_GPa": 5.9}, "gap_eV": {"r²SCAN+rVV10": 4.41, "HSE06": 5.56}}}, "with the layers changing roles": {"motion": "The spacer layers turn polar as the polar ones turn into spacers. Halfway is the Pbcn structure, or the tetragonal one where the antipolar shift vanishes.", "barrier_meV_per_formula_unit": {"r²SCAN+rVV10": 17.3, "r²SCAN": 11.4, "PBEsol": 15.4, "LDA": 24.0, "HSE06": 12.1}, "HSE06_along_the_band": {"about": "The r²SCAN+rVV10 top is image 10, where the start is 0. HSE06 was run on each inner image whose r²SCAN+rVV10 energy over the start is positive and exceeds 80% of HSE06's at that top, and its highest counts as its top. Its own path wasn't relaxed.", "energy_by_image_meV_per_formula_unit": {"2": 7.1, "3": 5.2, "9": 3.8, "10": 12.1, "11": 11.5, "the band's end": 10.6}}, "polarisation_uC_per_cm2": {"r²SCAN+rVV10": 43.3, "r²SCAN": 40.1, "PBEsol": 43.4, "LDA": 47.2}, "steepest_slope_as_a_field_there_and_back_MV_per_cm": {"r²SCAN+rVV10": [21.9, 15.3], "r²SCAN": [25.9, 17.0], "PBEsol": [24.4, 16.4], "LDA": [23.8, 16.4]}, "reversed_state's_energy_meV_per_formula_unit": {"r²SCAN+rVV10": 10.3, "r²SCAN": 9.1, "PBEsol": 10.9, "LDA": 13.2}, "antipolar_shift_near_halfway_A": {"r²SCAN+rVV10": 0.26, "r²SCAN": 0.27, "PBEsol": 0.26, "LDA": 0.26}, "r²SCAN+rVV10": {"note": "A structure on the way lies below both polar states, so they're only metastable against it.", "anions'_mean_travel_against_the_cations_A": 0.504, "effective_charge_of_an_anion_over_that_travel_e": -1.87, "images": {"charge_switched_uC_per_cm2": [0.0, 3.8, 8.9, 13.3, 18.7, 28.2, 38.9, 50.4, 59.7, 71.1, 78.8, 82.3, 86.6], "energy_meV_per_formula_unit": [0.0, 4.7, 12.5, 12.7, -1.7, -4.1, -31.0, -33.4, 5.5, 11.9, 17.3, 14.4, 10.3], "largest_force_left_eV_per_A": 0.06}}, "top": {"r²SCAN+rVV10": {"a_b_c_A": [5.34, 5.122, 5.034], "angles_deg": [90.3, 87.8, 90.0], "volume_per_cation_site_A3": 34.39, "by_element": {"Ca": {"coordination": 5.9, "bond_A": 2.304, "bader_charge_e": 1.58}, "Hf": {"coordination": 6.3, "bond_A": 2.123, "bader_charge_e": 2.73}, "O": {"coordination": 3.2, "bond_A": 2.128, "bader_charge_e": -1.37}}, "mean_anion_shifts_from_fluorite_A": {"tetragonal_along_a": 0.389, "polar_along_c": -0.204, "antipolar_along_c": 0.278}, "mean_stress_in_the_plane_GPa": 5.5}, "gap_eV": {"r²SCAN+rVV10": 4.2, "HSE06": 5.37}}}, "across the cation planes": {"motion": "The threefold oxygens go on through a plane of cations, by the Pbcm structure. That moves charge the opposite way to the other two routes.", "barrier_meV_per_formula_unit": {"r²SCAN+rVV10": 167.5, "r²SCAN": 185.8, "PBEsol": 168.1, "LDA": 157.5, "HSE06": 202.5}, "polarisation_uC_per_cm2": {"r²SCAN+rVV10": 69.2, "r²SCAN": 71.1, "PBEsol": 68.7, "LDA": 67.0}, "steepest_slope_as_a_field_there_and_back_MV_per_cm": {"r²SCAN+rVV10": [17.5, 17.5], "r²SCAN": [18.5, 18.5], "PBEsol": [17.7, 17.6], "LDA": [17.6, 17.6]}, "reversed_state's_energy_meV_per_formula_unit": {"r²SCAN+rVV10": 0.0, "r²SCAN": 0.0, "PBEsol": -0.1, "LDA": -0.1}, "r²SCAN+rVV10": {"anions'_mean_travel_against_the_cations_A": 0.722, "effective_charge_of_an_anion_over_that_travel_e": -2.08, "images": {"charge_switched_uC_per_cm2": [0.0, 8.0, 18.3, 32.3, 49.7, 69.1, 88.6, 106.1, 120.0, 130.4, 138.3], "energy_meV_per_formula_unit": [0.0, 9.3, 41.7, 93.3, 144.5, 167.2, 144.3, 93.0, 41.4, 9.1, 0.0], "largest_force_left_eV_per_A": 0.04}}, "top": {"r²SCAN+rVV10": {"a_b_c_A": [5.34, 5.122, 4.842], "volume_per_cation_site_A3": 33.11, "by_element": {"Ca": {"coordination": 5.5, "bond_A": 2.306, "bader_charge_e": 1.58}, "Hf": {"coordination": 6.3, "bond_A": 2.138, "bader_charge_e": 2.72}, "O": {"coordination": 3.2, "bond_A": 2.131, "bader_charge_e": -1.36}}, "mean_anion_shifts_from_fluorite_A": {"tetragonal_along_a": 0.355, "polar_along_c": 0.595, "antipolar_along_c": 0.595}, "mean_stress_in_the_plane_GPa": 8.9}, "gap_eV": {"r²SCAN+rVV10": 3.51, "HSE06": 4.65}}}}, "easiest_uniform_route": {"r²SCAN+rVV10": "with the layers changing roles", "HSE06": "with the layers changing roles"}, "lowest_free_path_found": {"search": "PET-MAD relaxed 14 paths, towards 3 reversed states. The one that was kept, by its r²SCAN+rVV10 top, began as the route with the layers changing roles, taken as a moving front. It has 2 high summits in PET-MAD, of which r²SCAN+rVV10 refined 1.", "barrier_meV_per_formula_unit": {"r²SCAN+rVV10": 16.6, "r²SCAN": 11.0, "PBEsol": 14.9, "LDA": 23.0, "HSE06": 11.4}, "note": "Its rows of oxygen are in step at its top, as at a saddle of uniform reversal, though a single atom can lead the motion there.", "PET-MAD": {"deepest_well_on_the_way_under_both_polar_states_meV_per_formula_unit": 76}, "r²SCAN+rVV10": {"barrier_eV_per_cell": 0.53, "rows_of_oxygen_at_the_top": {"under a fifth of the way": 0, "on their way": 0, "over four fifths of the way": 16}}, "top": {"r²SCAN+rVV10": {"a_b_c_A": [5.34, 5.122, 5.032], "angles_deg": [90.4, 87.9, 90.0], "volume_per_cation_site_A3": 34.38, "by_element": {"Ca": {"coordination": 5.9, "bond_A": 2.302, "bader_charge_e": 1.58}, "Hf": {"coordination": 6.3, "bond_A": 2.124, "bader_charge_e": 2.73}, "O": {"coordination": 3.3, "bond_A": 2.129, "bader_charge_e": -1.37}}, "mean_anion_shifts_from_fluorite_A": {"tetragonal_along_a": 0.389, "polar_along_c": -0.204, "antipolar_along_c": 0.277}, "mean_stress_in_the_plane_GPa": 5.5}, "gap_eV": {"r²SCAN+rVV10": 4.21, "HSE06": 5.38}}}, "changes": {"from": "HfO2 with Ca on 3.12% of the cation sites and compensating vacancies on 1.56% of the O sites, as a (001) film at 0% biaxial strain", "the barrier to uniform reversal by the tetragonal structure, in meV per formula unit": {"r²SCAN+rVV10": -6.4, "HSE06": -6.4, "methods_agree_on_the_sign": "yes among these, but there is no value in r²SCAN, PBEsol and LDA"}, "the barrier to uniform reversal with the layers changing roles, in meV per formula unit": {"r²SCAN+rVV10": -54.6, "r²SCAN": -32.3, "PBEsol": -31.6, "LDA": -42.1, "HSE06": -54.9, "methods_agree_on_the_sign": "yes", "note": "The other case's record lists a doubt on this."}, "the barrier to uniform reversal across the cation planes, in meV per formula unit": {"r²SCAN+rVV10": -0.4, "r²SCAN": 5.6, "PBEsol": -1.4, "LDA": -9.7, "HSE06": 5.8, "methods_agree_on_the_sign": "no"}, "the barrier on the lowest free path found, in meV per formula unit": {"r²SCAN+rVV10": -19.2, "r²SCAN": -24.4, "PBEsol": -17.2, "LDA": -11.9, "HSE06": -25.6, "methods_agree_on_the_sign": "yes", "note": "The other case's record lists a doubt on this. The two paths lead to different reversed states, by different routes, which the methods can rank differently. The two paths differ in kind, as only one has its rows in step at its top."}, "the polarisation that reverses by the tetragonal structure, in μC/cm²": {"r²SCAN+rVV10": -7.0, "r²SCAN": -7.9, "PBEsol": -6.8, "LDA": -5.4, "methods_agree_on_the_sign": "yes"}, "the polarisation that reverses across the cation planes, in μC/cm²": {"r²SCAN+rVV10": 2.7, "r²SCAN": 3.5, "PBEsol": 2.4, "LDA": 0.9, "methods_agree_on_the_sign": "yes"}}, "r²SCAN+rVV10_structure_at_the_top_with_the_layers_changing_roles": {"cell_A": [[10.68, 0.0, 0.0], [0.0, 10.243, 0.0], [0.391, -0.052, 10.059]], "fractional_positions": {"Ca": "0.0170 0.9925 0.0296", "Hf": "0.0154 0.9971 0.5381; 0.9823 0.2432 0.2690; 0.9811 0.2631 0.7858; 0.0109 0.4912 0.0410; 0.0239 0.4851 0.5246; 0.9834 0.7637 0.2843; 0.0047 0.7272 0.7512; 0.2301 0.9907 0.2808; 0.2265 0.0053 0.7731; 0.2613 0.2566 0.0379; 0.2746 0.2621 0.5267; 0.2347 0.5100 0.2667; 0.2317 0.4874 0.7892; 0.2682 0.7648 0.0287; 0.2628 0.7649 0.5348; 0.5254 0.9902 0.0278; 0.5116 0.9914 0.5371; 0.4840 0.2406 0.2693; 0.4811 0.2597 0.7834; 0.5097 0.4896 0.0382; 0.5205 0.4874 0.5304; 0.4794 0.7588 0.2835; 0.4813 0.7407 0.7675; 0.7308 0.9938 0.2844; 0.7351 0.0164 0.7665; 0.7614 0.2653 0.0408; 0.7721 0.2654 0.5314; 0.7323 0.5082 0.2794; 0.7346 0.4989 0.7883; 0.7629 0.7524 0.0396; 0.7629 0.7647 0.5410", "O": "0.1765 0.1046 0.1217; 0.0637 0.0932 0.3607; 0.1831 0.0947 0.5928; 0.0642 0.0960 0.8327; 0.1092 0.3650 0.1658; 0.1701 0.3868 0.4156; 0.1143 0.3582 0.6584; 0.1327 0.3523 0.9132; 0.1771 0.5941 0.0951; 0.0648 0.5981 0.3526; 0.1613 0.6135 0.6304; 0.0661 0.5829 0.8634; 0.1234 0.8466 0.1646; 0.1338 0.8607 0.4124; 0.1138 0.8655 0.6554; 0.1533 0.8599 0.9001; 0.4287 0.1547 0.0961; 0.3168 0.1549 0.3528; 0.4279 0.1557 0.6142; 0.3151 0.1563 0.8610; 0.3600 0.3872 0.1613; 0.4186 0.3695 0.4128; 0.3630 0.3967 0.6577; 0.3844 0.3942 0.9093; 0.4190 0.6487 0.1196; 0.3129 0.6597 0.3628; 0.4222 0.6531 0.5982; 0.3190 0.6500 0.8544; 0.3649 0.8970 0.1560; 0.3851 0.8928 0.4104; 0.3615 0.8904 0.6612; 0.4201 0.8686 0.9126; 0.6710 0.1032 0.1202; 0.5630 0.0892 0.3600; 0.6760 0.0983 0.5944; 0.5662 0.0976 0.8516; 0.6087 0.3637 0.1636; 0.6647 0.3811 0.4168; 0.6148 0.3608 0.6623; 0.6342 0.3647 0.9111; 0.6718 0.5949 0.1072; 0.5633 0.5981 0.3579; 0.6722 0.6052 0.6214; 0.5737 0.6040 0.8702; 0.6088 0.8541 0.1568; 0.6362 0.8588 0.4126; 0.6122 0.8652 0.6662; 0.6939 0.8969 0.9225; 0.9177 0.1698 0.1039; 0.8139 0.1548 0.3577; 0.9205 0.1543 0.6171; 0.8155 0.1633 0.8639; 0.8582 0.3994 0.1650; 0.9141 0.3717 0.4139; 0.8639 0.3989 0.6606; 0.8815 0.3995 0.9133; 0.9248 0.6564 0.1129; 0.8138 0.6616 0.3638; 0.9251 0.6517 0.5938; 0.8299 0.6700 0.8582; 0.8553 0.8857 0.1605; 0.8853 0.8949 0.4201; 0.8697 0.8866 0.6837"}}, "notes_on_the_results": {"doubts": ["In r²SCAN the band by the tetragonal structure falls into another phase, and has its top between two forms of that, so its top (57.0 meV per formula unit) isn't counted as this route's barrier.", "In PBEsol the band by the tetragonal structure falls into another phase, and has its top between two forms of that, so its top (57.0 meV per formula unit) isn't counted as this route's barrier.", "In LDA the band by the tetragonal structure falls into another phase, and has its top between two forms of that, so its top (63.6 meV per formula unit) isn't counted as this route's barrier.", "In r²SCAN+rVV10 the band with the layers changing roles passes through a structure 33 meV per formula unit below both polar states. The barrier that is given counts from the start, and the climb out of that structure is larger.", "In PET-MAD the free path passes through a structure 76 meV per formula unit below both polar states. The barrier that is given counts from the start, and the climb out of that structure is larger.", "On the free path HSE06 has only a point at the r²SCAN+rVV10 top, and is much lower there. Its own top may lie elsewhere on that path and be higher."]}, "run_times": ["tighter r²SCAN+rVV10 relaxations of the phases in our DFT code, 5 runs (95 atoms): 72 to 154 s each on 8 vCPUs (AMD EPYC, Intel Xeon).", "one route's r²SCAN+rVV10 relaxations and elastic bands in our DFT code, with starts and steps from PET-MAD, 3 runs (95 atoms): 901 to 5,614 s each on 8 vCPUs (Intel Xeon).", "a search for paths with PET-MAD, and its r²SCAN+rVV10 saddles in our DFT code, 2 runs (95 atoms): 817 to 2,004 s each on 16 vCPUs (AMD EPYC).", "r²SCAN+rVV10 single points in our DFT code, with a search for lower electronic states and Bader charges (95 atoms): 3,992 s on 8 vCPUs (Intel Xeon).", "the phases, bands and saddle relaxed again in r²SCAN, in our DFT code, with steps from PET-MAD (95 atoms): 3,093 s on 8 vCPUs (AMD EPYC).", "tighter r²SCAN relaxations of the phases in our DFT code (95 atoms): 489 s on 8 vCPUs (Intel Xeon).", "r²SCAN single points in our DFT code, with a search for lower electronic states (95 atoms): 1,452 s on 8 vCPUs (Intel Xeon).", "the phases, bands and saddle relaxed again in PBEsol, in our DFT code, with steps from PET-MAD (95 atoms): 2,595 s on 8 vCPUs (Intel Xeon).", "tighter PBEsol relaxations of the phases in our DFT code (95 atoms): 159 s on 8 vCPUs (Intel Xeon).", "PBEsol single points in our DFT code, with a search for lower electronic states (95 atoms): 224 s on 8 vCPUs (Intel Xeon).", "the phases, bands and saddle relaxed again in LDA, in our DFT code, with steps from PET-MAD (95 atoms): 4,317 s on 8 vCPUs (Intel Xeon).", "tighter LDA relaxations of the phases in our DFT code (95 atoms): 221 s on 8 vCPUs (Intel Xeon).", "LDA single points in our DFT code, with a search for lower electronic states (95 atoms): 174 s on 8 vCPUs (AMD EPYC).", "HSE06 single points in our DFT code, with a search for lower electronic states (95 atoms): 4,906 s on 16 vCPUs (Intel Xeon).", "r²SCAN+rVV10 single points in our DFT code, with a search for lower electronic states and Berry phases (95 atoms): 2,915 s on 8 vCPUs (AMD EPYC).", "r²SCAN single points in our DFT code, with a search for lower electronic states and Berry phases (95 atoms): 3,748 s on 8 vCPUs (Intel Xeon).", "PBEsol single points in our DFT code, with a search for lower electronic states and Berry phases (95 atoms): 1,234 s on 8 vCPUs (Intel Xeon).", "LDA single points in our DFT code, with a search for lower electronic states and Berry phases (95 atoms): 1,160 s on 8 vCPUs (Intel Xeon).", "HSE06 single points in our DFT code, with a search for lower electronic states, 2 runs (95 atoms): 14 to 50 s each on one H100."]}